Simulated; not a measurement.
{"property": "core-level binding energies and their shifts (XPS)", "surface": "bare Ir(111)", "species": "What this step leaves on the surface.", "step": "Ligand's decomposition on a metal, on bare Ir(111): first NMe₂ is adsorbed alone; and in this step it breaks at its N–C bond", "equation": "NMe₂* → NMe* + CH₃*", "notation": "A star marks what is bound to the surface.", "molecules": ["HNMe₂, dimethylamine"], "series": ["Core levels after a step on several surfaces: first NMe₂ is adsorbed alone; and in this step it breaks at its N–C bond, changing the surface"], "slab": "The slab was cut from the bulk crystal, with 4 atomic layers. The lowest 2 are held at the bulk's places. Here its cell has 64 Ir, 2 C, N and 6 H in all, on 1.02 nm², which makes 0.98 of the added species per nm².", "definition": "A binding energy is the energy that takes one electron out of that atom's core shell, with the other electrons relaxed and the nuclei held, as in the main line of an X-ray photoelectron spectrum (XPS). It counts from the Fermi level. For a shift from a gas, the clean face's work function is added. A shift is this line less the other, so that a positive one is a higher binding energy. Its initial-state part is the change in the depth of the shell's Kohn–Sham level without a hole, and its final-state part is the rest, which is negative where the hole is better screened. Satellites, multiplets and vibrations are left out.", "method": "Plane-wave PAW DFT in VASP 6.6.1, in r²SCAN, RPBE and PBEsol, all on that one structure, with a cutoff of 450 eV, real-space projectors, Gaussian smearing of 0.15 eV, a shifted 3×3 mesh, and the Coulomb kernel cut off across the vacuum. The PAW files are Ir, C, N_GW and H. Each energy is the difference of two self-consistent total energies, with and without the hole (ΔSCF). The hole is spherical and has no spin, and the rest of the core is frozen. The runs have no spin. The electron goes to the Fermi level. Our own classical correction, for a charge and its mirror image with the calculated dipole, takes out the repulsion of the hole's periodic images. Charges are Bader's, from critic2, and count the hole's own. They're only a rough guide to a shift, since a hole makes its atom's basin swell, and the border between two atoms of one element moves easily. So a species' gain of Bader electrons overstates what the hole draws from the slab, most of all where its atom is bonded to the surface. A bond here is a distance within about 0.4 Å of the sum of two covalent radii.", "scale": "The calculation gives only differences, so each functional is made to match one measured line of each element, which no shift depends on: N 1s at 405.52 eV in NH3 gas (as given by Jana and Herbert, 2023); C 1s at 290.84 eV in CH4 gas (as given by Wang and Chong, 2025); Ir 4f7/2 at 60.8 eV from the Fermi level in iridium (as given by the X-Ray Data Booklet).", "known_errors": "Our lab check was on faces of metals, clean and with atoms or small molecules. r²SCAN missed 19 measured shifts of the substrate's own top atoms by 0.07 eV on average, or 20% of their mean size (RPBE by 0.06 eV and PBEsol by 0.06 eV), and by 0.1 at most, and had the right sign in 15 of the 15 of 0.2 eV or more. It missed 34 binding energies by 0.20 eV on average, or 0.05% (RPBE by 0.26 eV and PBEsol by 0.27 eV), and by 0.7 at most. In a change of those from one species or surface to another it missed by 0.29 eV, or 23% of the changes' mean size. That met our own marks. It had no case like this one, with such a species on this sort of substrate, so these values' errors may be larger. On the molecules by which we chose the PAW files, r²SCAN's shifts differed on average from those of all-electron PySCF, whose whole core relaxes, by 0.04 eV for N (1%; 8 molecules; 0.02 eV in the final-state part alone) and 0.05 eV for C (1%; 10 molecules; 0.03 eV in the final-state part alone). No all-electron calculation has tested the frozen core of Ir. In tests on Al, Cu or Ru, a line moved by 0.02 eV on average and 0.07 at most with the holes twice as far apart, at the same coverage (6 holes, in PBEsol); by 0.01 eV on average and 0.02 at most with a finer k-mesh (6 holes, in PBEsol); by 0.04 eV on average and 0.14 at most with a cutoff of 600 eV and exact projectors (6 holes, in r²SCAN). At the top of a tall species the holes' distance moved one by 0.11 eV. No thicker slab of a metal was tested. No shift of a surface species from a free molecule was checked against measurements, and such a one also has the error of the face's vacuum level. The lines are for this coverage, and include the field of the species in the other cells. In three PBEsol tests outside metals, a quarter of the coverage moved a line by 0.14 to 0.37 eV, or 14 to 27% of the species' change to the vacuum level. A line also depends on its structure: bonds 0.02 Å shorter moved one molecule's Hf 4f by 0.22 eV.", "substrate": {"about": "Its own lines are of a hole in a supercell of 64 atoms of the bulk crystal, at the slab's calculated lattice. The scales' crystals have lattices of their own, so even a pure metal's line can differ a little from the one that sets its scale.", "binding_energy_eV": {"Ir 4f7/2": {"r²SCAN": 60.81, "RPBE": 60.81, "PBEsol": 60.81}}, "clean_face's_work_function_eV": {"r²SCAN": 5.56, "RPBE": 5.35, "PBEsol": 5.64}, "work_function_with_the_species_in_r²SCAN_eV": 4.88}, "lines": [{"line": "N 1s", "atom": "N1", "which_is": "N in CH3N, bonded to C, and to 3 Ir of the surface", "atoms_like_it_with_itself": 1, "bond_lengths_ang": {"C": [1.45], "surface Ir": [2.01, 2.02, 2.02]}, "height_over_the_clean_face's_outermost_heavy_atom_ang": 1.3, "binding_energy_eV": {"r²SCAN": 398.17, "RPBE": 398.28, "PBEsol": 398.49}, "shifts": [{"from": "free HNMe2's N bonded to H and 2 C", "eV": {"r²SCAN": -1.13, "RPBE": -1.21, "PBEsol": -0.83}, "initial-state_part_in_r²SCAN_eV": 3.65, "final-state_part_in_r²SCAN_eV": -4.78}], "in_r²SCAN": {"bader_charge_without_and_with_the_hole_e": [-0.96, -1.03], "species'_gain_of_bader_electrons_with_the_hole": 0.98, "correction_for_the_hole's_images_already_included_eV": 0.0}}, {"line": "C 1s", "atom": "C2", "which_is": "C in CH3, bonded to 3 H, and to Ir of the surface", "atoms_like_it_with_itself": 1, "bond_lengths_ang": {"H": [1.09, 1.09, 1.09], "surface Ir": [2.11]}, "height_over_the_clean_face's_outermost_heavy_atom_ang": 2.2, "binding_energy_eV": {"r²SCAN": 282.71, "RPBE": 282.83, "PBEsol": 282.84}, "shifts": [{"from": "free HNMe2's C bonded to 3 H and N", "eV": {"r²SCAN": -3.13, "RPBE": -3.17, "PBEsol": -2.92}, "initial-state_part_in_r²SCAN_eV": 0.42, "final-state_part_in_r²SCAN_eV": -3.55}], "in_r²SCAN": {"bader_charge_without_and_with_the_hole_e": [-0.17, -1.1], "species'_gain_of_bader_electrons_with_the_hole": 0.71, "correction_for_the_hole's_images_already_included_eV": -0.03}}, {"line": "C 1s", "atom": "C3", "which_is": "C in CH3N, bonded to 3 H and N", "atoms_like_it_with_itself": 1, "bond_lengths_ang": {"H": [1.09, 1.09, 1.09], "N": [1.45]}, "height_over_the_clean_face's_outermost_heavy_atom_ang": 2.8, "binding_energy_eV": {"r²SCAN": 284.98, "RPBE": 285.04, "PBEsol": 284.98}, "shifts": [{"from": "free HNMe2's C bonded to 3 H and N", "eV": {"r²SCAN": -0.86, "RPBE": -0.97, "PBEsol": -0.78}, "initial-state_part_in_r²SCAN_eV": 1.71, "final-state_part_in_r²SCAN_eV": -2.57}], "in_r²SCAN": {"bader_charge_without_and_with_the_hole_e": [0.33, -0.75], "species'_gain_of_bader_electrons_with_the_hole": 0.61, "correction_for_the_hole's_images_already_included_eV": -0.07}}, {"line": "Ir 4f7/2", "atom": "Ir4", "which_is": "surface Ir bonded to 9 Ir, and to N of the species", "atoms_like_it_with_itself": 3, "bond_lengths_ang": {"Ir": "2.68 to 2.77", "species N": [2.02]}, "height_over_the_clean_face's_outermost_heavy_atom_ang": 0.1, "binding_energy_eV": {"r²SCAN": 60.58, "RPBE": 60.59, "PBEsol": 60.59}, "shifts": [{"from": "the substrate's own line", "eV": {"r²SCAN": -0.23, "RPBE": -0.22, "PBEsol": -0.22}, "initial-state_part_in_r²SCAN_eV": -0.3, "final-state_part_in_r²SCAN_eV": 0.07}], "in_r²SCAN": {"bader_charge_without_and_with_the_hole_e": [0.14, -0.01], "correction_for_the_hole's_images_already_included_eV": 0.0}}, {"line": "Ir 4f7/2", "atom": "Ir5", "which_is": "surface Ir bonded to 9 Ir, and to C of the species", "atoms_like_it_with_itself": 1, "bond_lengths_ang": {"Ir": "2.68 to 2.80", "species C": [2.11]}, "height_over_the_clean_face's_outermost_heavy_atom_ang": 0.1, "binding_energy_eV": {"r²SCAN": 60.44, "RPBE": 60.45, "PBEsol": 60.45}, "shifts": [{"from": "the substrate's own line", "eV": {"r²SCAN": -0.37, "RPBE": -0.36, "PBEsol": -0.36}, "initial-state_part_in_r²SCAN_eV": -0.49, "final-state_part_in_r²SCAN_eV": 0.12}], "in_r²SCAN": {"bader_charge_without_and_with_the_hole_e": [0.08, -0.1], "correction_for_the_hole's_images_already_included_eV": 0.0}}], "agreement_of_the_functionals": {"shifts_whose_sign_they_agree_on": 5, "shifts_whose_sign_they_disagree_on": 0, "their_mean_span": "0.17 eV, or 15% of the shifts' mean size"}, "clean_face's_top_atoms'_binding_energies_in_r²SCAN_eV": ["Ir bonded to 9 Ir, 0.0 Å deep: 60.34", "Ir bonded to 12 Ir, 2.2 Å deep: 60.96"], "structure": {"about": "In Å, with z along the outward normal. The atoms with lines are numbered, and the rest of the species and the slab's nearest atoms follow.", "cell_ang": [[10.844, 0.0, 0.0], [-5.422, 9.391, 0.0], [0.0, 0.0, 20.0]], "atoms": ["N1 0.00 0.00 0.00", "C2 -2.92 -1.68 0.91", "C3 0.08 0.05 1.45", "Ir4 -0.01 -1.60 -1.23", "Ir5 -2.79 -1.60 -1.19", "H -3.83 -2.19 1.22", "H -2.06 -2.22 1.30", "H -2.94 -0.66 1.30", "H 0.11 1.09 1.77", "H 0.99 -0.47 1.77", "H -0.79 -0.44 1.89", "Ir 1.37 0.79 -1.24", "Ir -1.39 0.79 -1.23", "Ir 1.33 -3.91 -1.33", "Ir -4.09 -3.94 -1.33", "Ir -5.46 -1.57 -1.33", "Ir -1.36 -3.92 -1.33", "Ir -0.03 -3.12 -3.49", "Ir -4.08 0.79 -1.33", "Ir -2.73 -3.13 -3.48", "Ir -4.08 -0.79 -3.48", "Ir 2.73 -1.60 -1.32", "Ir -1.38 -0.79 -3.48", "Ir 1.33 -0.79 -3.51", "Ir -5.44 -6.22 -1.32"]}, "run_times": ["the ground state of a slab in VASP, in PBEsol and then RPBE and then r²SCAN (73 atoms): 1,484 s on 16 vCPUs (AMD EPYC).", "a core hole of a slab in VASP, in PBEsol and then RPBE and then r²SCAN, 5 runs (73 atoms): 1,672 to 2,789 s each on 16 vCPUs (AMD EPYC)."]}